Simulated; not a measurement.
{"formula": "LaNi5Ge3", "space_group": "Cmcm", "property": "plasma frequency and Fermi velocity", "method": {"name": "r²SCAN", "program": "The DFT code and BoltzTraP2 26.3.1", "known_error": "In our tests on 28 metals, its plasma frequencies missed the measured ones by 13% in the median and were mostly too high, most of all in the magnets Fe and FeSn, at 1.7 and 2.6 times the measured."}, "notes": ["BoltzTraP2 interpolated the bands from 2502 irreducible k-points. The sums over the Fermi surface are at 300 K, without spin–orbit coupling. The plasma frequency is Drude's, unscreened. All electrons are taken to have one mean free path λ, which isn't calculated. Correlations that make electrons heavier are left out."], "caution": "The crystal's structure or ground state is in some doubt; see the notes after the results.", "structure": {"cell": {"a": 3.768, "b": 12.02, "c": 11.806}, "sites": [["La", "4c", 0, 0.1645, 0.25], ["Ni", "4a", 0, 0, 0], ["Ni", "8f", 0, 0.193, 0.5662], ["Ni", "8f", 0, 0.4506, 0.1447], ["Ge", "4c", 0, 0.8902, 0.25], ["Ge", "8f", 0, 0.3803, 0.5397]], "relaxed_in": "r²SCAN", "starting_structure": "a calculated one from the Alexandria database"}, "values": {"plasma_frequency_eV": 2.6, "rms_fermi_velocity_1e5_m_per_s": 2.68, "resistivity_times_mean_free_path_1e-16_ohm_m2": 21.7, "lowest_plasma_frequency_eV": 2.4, "highest_plasma_frequency_eV": 2.92, "resistivity_times_mean_free_path_along_best_axis_1e-16_ohm_m2": 17.5, "resistivity_times_mean_free_path_along_worst_axis_1e-16_ohm_m2": 25.2}, "ground_state": {"method": "r²SCAN", "program": "dft", "energy_above_hull_meV_per_atom": 0, "magnetic_order": "none"}, "notes_on_the_results": {"notes": ["The plasma frequency is 2.92 eV along a, 2.46 along c and 2.40 along b, with a root mean square of 2.60. On their own k-mesh, these sums have 0.53 states per eV and atom at the Fermi level.", "The resistivity times λ is 17.5 × 10⁻¹⁶ Ω m² along a, 24.1 along b and 25.2 along c, with a harmonic mean of 21.7.", "The remaining notes are on the crystal's structure and ground state.", "Learned potentials relaxed some other structures of this formula and put them higher, and DFT didn't calculate them, so one may still be lower."]}, "run_times": {"this_property": ["r²SCAN single point with band energies, 13 runs (18 atoms, 192 k-points): from 15 s (bands at 66 k-points) to 91 s (bands at 320 k-points) on 16 vCPUs, summing to 13 min.", "BoltzTraP2, band interpolation and Boltzmann transport, 5 runs (18 atoms, 10 bands): from 3 s (66 irreducible k-points) to 42 s (2,502 irreducible k-points) on 4 vCPUs (AMD EPYC), summing to 59 s.", "Together these used 3.5 vCPU-hours."]}}